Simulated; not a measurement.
{"film": "amorphous InGaZnO₄ (cooled at 3 K/ps)", "defect": "one H in an oxygen vacancy", "series": "Single H atoms in oxygen vacancies in amorphous InGaZnO₄ (cooled at 3 K/ps), from site to site", "method": "Plane-wave PAW DFT in our DFT code, at the one k-point (¼, ¼, ¼) and at the film's own fixed lattice. r²SCAN found the structures, with the middle of a smooth cutoff at 330 eV in the searches and then at 540 eV. HSE06, DD-PBE0 and HISS are single points at those structures, at 510 eV. DD-PBE0 has 1/ε∞ = 0.275 of exact exchange, by the film's calculated ε∞, and HISS is a double range-separated hybrid. An even number of electrons was relaxed without spin, and then tested for a lower magnetic state in r²SCAN, but in the hybrids only at saddles with a narrow gap. \"HSE06, relaxed\" is no single point, but has each structure converged again in HSE06. At each charge DFT relaxed starting structures about the site, and for a full shell that stayed there a learned potential proposed more. The lowest form at the site was taken, which needn't be the lowest in the cell. Where hops were searched, it then settled, step by step, into any lower minimum that it reaches with its electrons kept, either over less than 0.2 eV or, if that minimum is no hop away, by a way no higher than its lowest hop. Values are for the settled form unless they say otherwise. Only forms with the H on metal were searched, and a hydroxyl beside trapped electrons may lie lower. Further electrons count as the defect's if a metal within 4.2 Å of the H has a good share of them, so their trap may be a new bond beside it. Some starts at −1 moved metals or an O by 1 to 3 Å to make room for one, and how fast such a form arises is unknown. The learned potential followed up only the first round of those starts, and only where that gave a new or lower form. A formation energy has the Fermi level at the conduction edge, counts O from ½O₂ and H from ½H₂ at rest, and has Kumagai and Oba's correction for a charge's images. A level (q/q′) is the Fermi level at which those charges tie. Levels are counted from the same method's conduction edge in the perfect cell, with its atoms at rest, so a negative one is in the gap and a positive one in the band. That edge is at Γ, from a 2×2×2 mesh. Electrons that spread over more than a quarter of the atoms are the band's, and give no value. Atoms' shares and charges, lengths and harmonic wavenumbers are r²SCAN's. A free energy adds the ideal gas and three modes for each atom that comes or goes, and no other change in the film's vibrations or edges. To see whether the glass itself had relaxed, each full shell's form was undone, with any missing O put back in the best of up to 25 holes. A form one hop away wasn't, and may include such a gain. It's the end of one of the lowest few hops, and others may end lower. In, Ga and Zn count as bonded to O within 2.65, 2.35 and 2.5 Å, and to H within 2.45, 2.2 and 2.25. A bond to O is broken or made if it passes that by 0.15 Å on both sides. Coordinates are in Å from the O, the vacant site, the H or the middle of two H.", "film's_making": "The film is modelled by 8 cubic, periodic and stoichiometric cells of 168 atoms, with no surface and no hydrogen of their own. A learned potential cooled each from a melt, at 3 K/ps from 1,900 to 700 K, at no pressure. r²SCAN relaxed the cells to zero pressure, though a cube keeps a shear stress of about 1 GPa, and aged them: it put a vacancy (neutral, and +2) or a proton at each O, or a hydride beside each metal atom, relaxed, undid that and relaxed again, and kept any form that was over 0.04 eV lower with no O–O or metal–metal bond. A wider search can still find lower ones. A sputtered or ALD film isn't made so, and its structure may differ.", "known_errors": "At 34 sites r²SCAN's search was repeated with twice the effort and another seed. Of their 60 forms, 49 kept their energy within 0.05 eV. Seven came out lower, by up to 0.4 eV (about 30% of r²SCAN's gap), and four higher, by up to 0.75. Forms in five compositions were relaxed again in cells eight times as large, in r²SCAN at the lower cutoff and with no new search. Some bare vacancies then gave their electrons to the band, and fell by 0.4 to 1.5 eV (30% of r²SCAN's gap or more), so the small cell can hold forms that a film wouldn't. They were all three neutral ones whose filled level lay within 0.3 eV of the conduction edge, three of 13 from there to 0.7, and seven of nine at +1 within 0.6, but none of 13 deeper forms. With electrons kept at the defect, 39 levels moved by 0.05 eV (root mean square; 4% of that gap), and 81 formation energies by 0.06, but 20 others, in which more than five atoms move over 0.5 Å, by 0.18 (15%). At the same structures, 16 r²SCAN levels differed in VASP by 0.04 eV, and 40 formation energies by 0.07 (root mean squares; 3 and 5% of the gap). From each method's conduction edge, 29 levels lay on average 0.57 eV higher in r²SCAN than in the RPA with G₀W₀'s edge, and 0.40 higher in HSE06 (19 and 14% of G₀W₀'s gap). DD-PBE0's and HISS's differed from the RPA's by 2 and 5% of it (root mean squares), though their gaps are 17% wider. Those tests were made before starts that rearrange the film were added at −1. With about twice the starts, that form's energy then stayed within 0.05 eV at 11 of 16 sites, fell at two, by up to 0.7 eV (about half of r²SCAN's gap), and rose at three, by up to 0.5. In cells eight times as large, 20 forms with two electrons trapped beside one H were relaxed again too. Five of the nine whose filled level lay over r²SCAN's conduction edge or within 0.3 eV of it gave them to the band, but none of 11 deeper ones. With their electrons kept, their levels moved by 0.05 eV (root mean square; 3% of r²SCAN's gap). ", "lab_check": "We found no measured thermodynamic level or formation energy of this defect in an amorphous film, so those and their trends with composition are unchecked. In crystalline ZnO, r²SCAN makes H on an O site a shallow donor, as is observed. Five of hydrogen's harmonic wavenumbers in crystalline ZnO and In₂O₃ were 5.3% from measured ones in r²SCAN (root mean square, with the stretches' anharmonicity taken out), which just misses our bar of 5%. This defect's two were 8% low and 5% high. HSE06's gap of amorphous InGaZnO₄ is 21% under measured ones, and DD-PBE0's and HISS's are 8 to 9% over.", "cell": {"atoms": "In24 Ga24 Zn24 O96", "side_Å": 12.76, "film's_density_g/cm³": 5.88}, "site": "cell 4, site 88 (In2Ga), an O that was chosen at random, apart from its cell's others", "that_O_in_the_perfect_film": {"its_metals_(and_how_many_O_each_has)": "Ga at 1.84 Å (4 O), In at 2.06 Å (6 O), In at 2.12 Å (6 O)", "Bader_charge_e": -1.28, "electron's_potential_energy_over_the_mean_at_O_eV": -0.09, "atoms_within_3.5_Å_xyz": "O 0.00 0.00 0.00; Ga 0.22 1.54 0.99; In 0.09 0.11 -2.05; In 1.08 -1.75 0.49; O -1.36 2.35 0.60; O 2.43 -0.43 1.49; O 1.91 -1.32 -1.75; O 0.00 -1.79 2.40; O 1.77 1.52 -2.05; O 0.37 1.35 2.81; O -2.29 -2.16 0.17; O -3.16 0.53 -0.47; Ga -2.80 -1.07 -1.27; O -1.57 -1.18 -2.61; O 1.59 2.84 0.59; Zn -2.24 -1.48 2.15"}, "cell's_gap_eV": {"r²SCAN": 1.55, "HSE06": 2.65, "DD-PBE0": 3.59, "HISS": 3.59, "HSE06, relaxed": 2.69}, "calculated_static_permittivity_in_the_correction": 12.8, "charges": [{"charge": "+1", "starting_structures": "27", "hydrogen_is": "H on metal", "hydrogen": [{"nearest_O_Å": 2.578, "its_metals": "Ga at 1.65 Å (3 O), In at 2.02 Å (5 O)", "Bader_charge_e": -0.46}], "from_the_chosen_site_Å": 0.31, "film's_change": {"furthest_move": "Zn by 1.19 Å", "move_over_0.5_Å": "2 Zn", "bonds_broken": "2 Zn–O", "bonds_made": "3 Zn–O"}, "atoms_within_3.5_Å_xyz": "H 0.00 0.00 0.00; Ga 0.12 1.30 1.01; In -0.11 -0.08 -2.01; O -1.52 1.99 0.63; In 1.27 -2.22 0.36; O 1.52 -1.42 -1.66; O 2.28 -0.69 1.39; O 1.58 1.31 -2.01; O 0.26 1.06 2.82; O 1.47 2.57 0.65; O -0.05 -2.09 2.26; O -3.32 0.26 -0.47; O -1.71 -1.42 -2.58; O -2.42 -2.39 0.16; O -1.51 1.44 -2.71", "H's_wavenumbers_cm⁻¹": [1568, 852, 684], "formation_energy_eV": {"r²SCAN": 3.37, "HSE06": 3.44, "DD-PBE0": 3.86, "HISS": 4.12, "HSE06, relaxed": 3.46}, "of_which_the_images'_correction_in_r²SCAN_eV": 0.1, "a_lower_form_one_hop_away": {"hop": "from H on metal to a hydroxyl", "barrier_in_r²SCAN_eV": 0.91, "formation_energy_eV": {"r²SCAN": 3.11, "HSE06": 3.1, "DD-PBE0": 3.57, "HISS": 4.09, "HSE06, relaxed": 3.13}}, "to_add_for_a_free_energy_eV": {"for its O, against 0.2 bar of O₂": {"100 °C": -0.4}, "for its H, against 0.05 bar of H₂": {"100 °C": 0.31}, "note": "Those two gases can't be in equilibrium together. In H₂, water sets a far lower potential for O, which wasn't calculated."}}, {"charge": "0", "starting_structures": "6, of which 4 gave electrons to the conduction band", "hydrogen_is": "H on metal", "hydrogen": [{"nearest_O_Å": 2.689, "its_metals": "Ga at 1.68 Å (2 O), In at 1.94 Å (5 O)", "Bader_charge_e": -0.45}], "trapped_electrons": {"of_the_highest_filled_level": "Ga with 2 O has 25% (and gains 0.61 e), Zn with 5 O has 14% (and gains 0.15 e)", "closest_of_those_metals": "Ga–Zn at 2.77 Å, against 4.06 in the perfect film"}, "from_the_chosen_site_Å": 0.14, "film's_change": {"furthest_move": "Ga by 1.22 Å", "move_over_0.5_Å": "1 Ga and 2 Zn", "bonds_broken": "1 Ga–O and 2 Zn–O", "bonds_made": "3 Zn–O"}, "trapped_electrons'_Kohn–Sham_level_eV": {"r²SCAN": -0.1, "HSE06": -0.68, "DD-PBE0": -1.53, "HISS": -1.31, "HSE06, relaxed": -0.71}, "formation_energy_eV": {"r²SCAN": 5.32, "HSE06": 5.28, "DD-PBE0": 5.33, "HISS": 5.73, "HSE06, relaxed": 5.27}}, {"charge": "−1", "starting_structures": "66, of which 35 gave electrons to the conduction band, 7 went to another place or bonding and 1 trapped their charge elsewhere in the film", "hydrogen_is": "H on metal", "hydrogen": [{"nearest_O_Å": 2.581, "its_metals": "Zn at 1.65 Å (4 O), Ga at 1.65 Å (2 O)", "Bader_charge_e": -0.46}], "trapped_electrons": {"of_the_highest_filled_level": "In with 5 O has 14% (and gains 0.54 e), Ga with 2 O has 14% (and gains 0.73 e), Zn with 4 O has 4% (and gains 0.07 e)", "closest_of_those_metals": "In–Ga at 2.86 Å, against 3.36 in the perfect film"}, "from_the_chosen_site_Å": 2.27, "film's_change": {"furthest_move": "Ga by 0.94 Å", "move_over_0.5_Å": "1 Ga", "bonds_broken": "1 Ga–O"}, "atoms_within_3.5_Å_xyz": "H 0.00 0.00 0.00; Zn -0.63 -1.31 0.77; Ga 1.28 0.91 -0.52; O -1.48 0.57 -2.04; O 0.32 2.40 -0.94; O -0.76 -0.26 2.51; O 1.99 1.31 1.19; O -0.62 -2.19 -1.44; O 1.87 -1.78 0.91; Ga -2.77 0.38 -0.75; O -2.69 -1.21 0.21; O -2.49 1.67 0.48; Ga -1.01 2.86 0.29; Ga -1.13 -1.05 -2.83; In 0.50 1.40 3.10; In 2.87 -1.72 -1.02", "H's_wavenumbers_cm⁻¹": [1914, 826, 621], "trapped_electrons'_Kohn–Sham_level_eV": {"r²SCAN": -0.88, "HSE06": -1.58, "DD-PBE0": -2.45, "HISS": -2.24, "HSE06, relaxed": -1.6}, "formation_energy_eV": {"r²SCAN": 5.15, "HSE06": 4.81, "DD-PBE0": 4.46, "HISS": 4.82, "HSE06, relaxed": 4.77}, "of_which_the_images'_correction_in_r²SCAN_eV": 0.11, "to_add_for_a_free_energy_eV": {"for its O, against 0.2 bar of O₂": {"100 °C": -0.4}, "for its H, against 0.05 bar of H₂": {"100 °C": 0.32}, "note": "Those two gases can't be in equilibrium together. In H₂, water sets a far lower potential for O, which wasn't calculated."}}], "level_(+1/−1)_from_the_conduction_edge_eV": {"r²SCAN": 0.89, "HSE06": 0.68, "DD-PBE0": 0.3, "HISS": 0.35, "HSE06, relaxed": 0.66}, "that_level_with_the_lower_forms_one_hop_away_eV": {"r²SCAN": 1.02, "HSE06": 0.85, "DD-PBE0": 0.44, "HISS": 0.37, "HSE06, relaxed": 0.82}, "stable_charge_at_the_conduction_edge,_before_any_hop": {"r²SCAN": "+1", "HSE06": "+1", "DD-PBE0": "+1", "HISS": "+1", "HSE06, relaxed": "+1"}, "those_methods_agree_on_it": true, "formation_energy_of_this_site's_vacancy_with_no_H,_before_any_settling_elsewhere,_by_charge_eV": {"+2": {"r²SCAN": 3.47, "HSE06": 3.74, "DD-PBE0": 4.62, "HISS": 5.06, "HSE06, relaxed": 3.78}, "0": {"r²SCAN": 3.78, "HSE06": 3.61, "DD-PBE0": 3.68, "HISS": 4.09, "HSE06, relaxed": 3.61}}, "energy_of_filling_it_from_H₂,_for_each_H,_with_electrons_at_the_conduction_edge_eV": {"from charge 0 to +1": {"r²SCAN": -0.41, "HSE06": -0.18, "DD-PBE0": 0.19, "HISS": 0.03, "HSE06, relaxed": -0.15}, "from charge +2 to +1": {"r²SCAN": -0.11, "HSE06": -0.31, "DD-PBE0": -0.75, "HISS": -0.94, "HSE06, relaxed": -0.32}}, "notes": ["At charge 0, in r²SCAN, the highest filled level lies over the conduction edge or within 0.6 eV of it, so in a larger cell the band may take its electrons."], "note_on_the_runs": "A run of rough relaxations has up to four, with the time of all and the steps of the longest.", "run_times": ["rough r²SCAN relaxations of a search, in our DFT code, 13 runs (168 atoms): 49 to 442 s each on 8 vCPUs (AMD EPYC).", "relaxations with a learned potential, and not DFT, 2 runs (168 atoms): 5 to 13 s each on one shared H100.", "rough r²SCAN relaxations of a search, in our DFT code, 23 runs (168 atoms): 80 to 1,495 s each on 4 vCPUs (AMD EPYC, Intel Xeon).", "r²SCAN relaxation and single point, in our DFT code, 5 runs (168 atoms): 217 to 461 s each on 8 vCPUs (AMD EPYC).", "single points in HSE06, DD-PBE0, HISS, with the search for lower states, in our DFT code, 2 runs (168 atoms): 43 to 54 s each on one H200.", "HSE06 relaxation and single point, in our DFT code, 2 runs (168 atoms): 19 to 23 s each on one H200.", "r²SCAN force constants by finite differences, in our DFT code, 3 runs (168 atoms): 190 to 232 s each on 8 vCPUs (AMD EPYC).", "single points in HSE06, DD-PBE0, HISS, with the search for lower states, in our DFT code, 2 runs (168 atoms): 46 to 157 s each on one H100.", "HSE06 relaxation and single point, in our DFT code, 2 runs (168 atoms): 25 to 57 s each on one H100.", "the molecule O₂ in each method, in our DFT code (2 atoms): 256 s on 8 vCPUs (AMD EPYC).", "the molecule H₂ in each method, in our DFT code (2 atoms): 149 s on 8 vCPUs (AMD EPYC).", "single points in r²SCAN, HSE06, DD-PBE0, HISS, with the search for lower states, in our DFT code (168 atoms): 173 s on one H200.", "single points in HSE06, with the search for lower states, in our DFT code (168 atoms): 38 s on one H200."]}